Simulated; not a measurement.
{"formula": "Sc2HfVO6", "space_group": "R3", "property": "effective masses", "method": {"name": "r²SCAN+U without spin–orbit coupling or phonons, as the bare bands' conductivity masses, averaged over each edge's carriers at 300 K", "program": "The DFT code and BoltzTraP2 26.3.1"}, "notes": ["A carrier's mass is the harmonic mean over directions.", "The distance to the next band is the least at one k-point, among the states within 0.1 eV of the edge.", "The masses are averaged over magnetic domains.", "The moments are held in their order, which a real crystal may have lost at 300 K. Another order, even of nearly the same energy, can halve or double a heavy mass.", "These masses can depend strongly on the U, and with the same U two codes differed by a quarter in one of our tests. Real carriers in such a crystal may hop as small polarons, which are left out.", "The remaining notes are on the crystal's structure and ground state.", "In our tests on oxides, the gap in r²SCAN with a U missed measured ones by 0.5 eV on average, and was about as often too wide as too narrow.", "r²SCAN+U can choose the wrong magnetic order, or give one to a crystal that really has none."], "caution": "Some of these results are doubtful; see the notes after them.", "structure": {"cell": {"a": 5.333, "c": 14.326}, "sites": [["Sc", "3a", 0, 0, 0], ["Sc", "3a", 0, 0, 0.4956], ["Hf", "3a", 0, 0, 0.2076], ["V", "3a", 0, 0, 0.7025], ["O", "9b", 0.0061, 0.7091, 0.1052], ["O", "9b", 0.0312, 0.3581, 0.2695]], "relaxed_in": "r²SCAN+U (U = 1 eV on V)", "starting_structure": "a calculated one from the Alexandria database"}, "values": {"electron_mass_mₑ": 5.7, "electron_masses_by_direction_mₑ": {"in the ab plane": 4.7, "along c": 9.7}, "electron_density_of_states_mass_mₑ": 7.0, "effective_density_of_conduction_states_at_300_K_per_cm3": 4.7e+20, "distance_to_the_next_conduction_band_of_its_spin_eV": 0.04, "hole_mass_mₑ": 11, "hole_masses_by_direction_mₑ": {"in the ab plane": 13, "along c": 7.9}, "hole_density_of_states_mass_mₑ": 11, "effective_density_of_valence_states_at_300_K_per_cm3": 9.4e+20, "distance_to_the_next_valence_band_of_its_spin_eV": 0.01}, "ground_state": {"method": "r²SCAN+U", "program": "dft", "energy_above_hull_meV_per_atom": 47, "magnetic_order": "antiferromagnetic"}, "notes_on_the_results": {"notes": ["The magnetic cell is twice as large as the crystal's primitive cell. That folds the bands, so the next band can be the same one, brought from another wavevector."], "on_the_method": {"known_error": "We have no test on magnets or on bands as narrow as its electrons' and holes', whose masses depend strongly on the functional and the U, and whose real carriers often hop as small polarons."}}, "run_times": {"this_property": ["r²SCAN+U single point with band energies, 6 runs (20 atoms, 200 k-points, spin-polarised): from 55 s (bands at 28 k-points) to 2.5 min (bands at 320 k-points) on 16 vCPUs (AMD EPYC), summing to 10 min.", "BoltzTraP2, band interpolation and Boltzmann transport (20 atoms, 14 bands, 412 irreducible k-points): 11 s on 4 vCPUs (AMD EPYC).", "Together these used 2.7 vCPU-hours."]}}